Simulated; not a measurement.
{"formula": "Ba2GaSe4", "space_group": "P2_1/c", "property": "relaxed structure and ground state", "method": {"name": "r²SCAN", "program": "dft", "in_general": "The crystal is relaxed with density functional theory in a plane-wave PAW code, using r²SCAN, a meta-GGA functional, with spin. DFT starts from a learned potential's guess (PET-MAD or PET-OMat) where that lies near the starting structure, and from the starting structure too where the guess goes far. A few collinear magnetic orders are tried wherever a moment survives, and the relaxation keeps the starting symmetry unless such an order lowers it. All this is at 0 K, for perfectly ordered crystals, without zero-point energy, spin–orbit coupling, a Hubbard U or long-range dispersion forces."}, "values": {"volume_Å3_per_atom": 31.15, "density_g_per_cm3": 5.03, "formation_energy_eV_per_atom": -1.686, "cohesive_energy_eV_per_atom": 4.12, "band_gap_eV": 1.37, "least_direct_gap_eV": 1.37, "magnetic_order": "none"}, "structure": {"cell": {"a": 13.314, "b": 6.484, "c": 20.85, "beta": 104.3}, "sites": [["Ba", "4e", 0.0278, 0.2321, 0.1873], ["Ba", "4e", 0.1187, 0.2376, 0.4621], ["Ba", "4e", 0.3544, 0.744, 0.4515], ["Ba", "4e", 0.3934, 0.2345, 0.284], ["Ga", "4e", 0.1966, 0.6837, 0.5994], ["Ga", "4e", 0.3847, 0.1775, 0.5984], ["Se", "4e", 0.0805, 0.7272, 0.1637], ["Se", "4e", 0.1108, 0.7353, 0.4827], ["Se", "4e", 0.1868, 0.0503, 0.3257], ["Se", "4e", 0.1876, 0.0808, 0.8247], ["Se", "4e", 0.2292, 0.1859, 0.1258], ["Se", "4e", 0.3719, 0.6924, 0.1157], ["Se", "4e", 0.3837, 0.2462, 0.4864], ["Se", "4e", 0.4588, 0.7354, 0.3223]], "relaxed_in": "r²SCAN", "starting_structure": "a calculated one from the Materials Project", "before_relaxation": {"space_group": "P2_1/c", "cell": {"a": 13.436, "b": 6.541, "c": 21.035, "beta": 104.29}, "sites": [["Ba", "4e", 0.0275, 0.2315, 0.1876], ["Ba", "4e", 0.1184, 0.2372, 0.462], ["Ba", "4e", 0.3542, 0.7432, 0.4515], ["Ba", "4e", 0.3932, 0.235, 0.2838], ["Ga", "4e", 0.1965, 0.6831, 0.5998], ["Ga", "4e", 0.3849, 0.1769, 0.5982], ["Se", "4e", 0.0793, 0.7272, 0.1644], ["Se", "4e", 0.1108, 0.735, 0.4827], ["Se", "4e", 0.1867, 0.0503, 0.3258], ["Se", "4e", 0.1879, 0.0802, 0.8251], ["Se", "4e", 0.2286, 0.1868, 0.1258], ["Se", "4e", 0.3726, 0.693, 0.1157], ["Se", "4e", 0.3837, 0.2453, 0.4857], ["Se", "4e", 0.4579, 0.7362, 0.3218]]}}, "notes_on_the_results": {"notes": ["Relaxed Ba₂GaSe₄: space group P2_1/c, 56 atoms in the primitive cell, 31.15 Å³ per atom, 5.03 g/cm³", "Neighbours: Ba1 has 9 Se at 3.26 to 3.73 Å. Ba2 has 8 Se at 3.24 to 3.53 Å. Ba3 has 8 Se at 3.31 to 3.67 Å [BaSe₈ triangular dodecahedron]. Ba4 has 7 Se at 3.29 to 3.49 Å. Ga1 and Ga2 have 4 Se at 2.35 to 2.47 Å [GaSe₄ tetrahedron, angles 100 to 126°]. Se1, Se7 and Se8 have 1 Ga at 2.35 to 2.39 Å and 4 Ba at 3.24 to 3.73 Å. Se2 has 1 Ga at 2.44 Å and 5 Ba at 3.26 to 3.57 Å. Se3 and Se4 have 1 Se at 2.39 Å and 5 Ba at 3.29 to 3.67 Å. Se5 has 2 Ga at 2.45 and 2.47 Å (114° apart) and 3 Ba (1 at 3.26, 1 at 3.40 and 1 at 3.49 Å). Se6 has 2 Ga at 2.41 and 2.44 Å (114° apart) and 2 Ba at 3.31 and 3.40 Å. The shortest Ba–Ga distance is 3.89 Å.", "Formation energy: −1.686 eV per atom, from bcc Ba (space group Im-3m), α-Ga (space group Cmce) and trigonal Se (space group P3_121).", "Magnetism: no moments survive from a start with parallel spins.", "Band gap (r²SCAN): 1.37 eV, direct, at the zone-boundary point k = (0, 0.5, 0). Here k is in the reciprocal axes of the conventional cell."]}, "run_times": {"this_calculation": ["The learned potential PET-MAD, first guess at the structure, which DFT may not use (56 atoms): 14 s on 4 vCPUs (AMD EPYC).", "r²SCAN single point, 2 runs (56 atoms): 46 s (24 k-points) and 54 s (8 k-points, spin-polarised) on 16 vCPUs (Intel Xeon).", "r²SCAN relaxation (56 atoms, 8 k-points, 5 steps): 40 s on 16 vCPUs (AMD EPYC).", "r²SCAN single point with band energies, 2 runs (56 atoms, 8 k-points): 60 s (bands at 11 k-points) and 1.8 min (bands at 44 k-points) on 16 vCPUs.", "Together these used 83 vCPU-minutes."]}}